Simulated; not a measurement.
{"formula": "Ca3AlAs3", "space_group": "Pnma", "property": "band gap under pressure", "method": {"name": "r²SCAN, from cells of slightly less and more volume with the shape and atoms relaxed, at 0 K", "program": "dft", "known_error": "In our tests of r²SCAN on nine mostly stiff crystals without moments, the gap's dE/d ln V was on average 1.0 eV from the measured one and its dE/dP 7 meV per GPa, though a soft crystal's error per GPa can be many times that."}, "caution": "The crystal's structure or ground state is in some doubt; see the notes after the results.", "values": {"gap_slope_with_pressure_meV_per_GPa": -34.5, "gap_slope_with_log_volume_eV": 1.7, "least_direct_gap_slope_with_log_volume_eV": 1.7, "hydrostatic_bulk_modulus_GPa": 49.4}, "structure": {"cell": {"a": 12.234, "b": 4.194, "c": 13.418}, "sites": [["Ca", "4c", 0.0678, 0.25, 0.1061], ["Ca", "4c", 0.2725, 0.25, 0.2876], ["Ca", "4c", 0.3526, 0.25, 1.0001], ["Al", "4c", 0.0597, 0.25, 0.7026], ["As", "4c", 0.0416, 0.25, 0.351], ["As", "4c", 0.1022, 0.25, 0.8847], ["As", "4c", 0.2452, 0.25, 0.6251]], "relaxed_in": "r²SCAN", "starting_structure": "a calculated one from the Materials Project"}, "ground_state": {"method": "r²SCAN", "program": "dft", "energy_above_hull_meV_per_atom": 0, "band_gap_eV": 1.08, "magnetic_order": "none"}, "notes_on_the_results": {"notes": ["With 2% less and more volume (steps of 0.02 in ln V), and the shape and atoms relaxed, the pressure changes by +1.04 and −0.94 GPa, which is a bulk modulus of 49.4 GPa. Each 1% of volume changes a by 0.39%, b by 0.22% and c by 0.39%.", "The r²SCAN gap changes by −35 meV when squeezed and by +33 meV when stretched, so dE/d ln V is 1.70 eV and dE/dP is −34.5 meV per GPa.", "The gap stays direct, so the least direct gap has nearly the same slope.", "The remaining notes are on the crystal's structure and ground state.", "Learned potentials relaxed some other structures of this formula and put them higher, and DFT didn't calculate them, so one may still be lower.", "At its size, the gap in r²SCAN is typically 20 to 40% too narrow, by our tests, and can be under half the real one."]}, "run_times": {"this_property": ["r²SCAN relaxation in a fixed cell, 6 runs (28 atoms, 81 k-points): from 43 s (3 steps) to 83 s (5 steps) on 16 vCPUs (AMD EPYC), summing to 6.0 min.", "r²SCAN single point with band energies, 3 runs (28 atoms, bands at 14 k-points): from 12 s (12 k-points) to 18 s (20 k-points) on 16 vCPUs (AMD EPYC), summing to 45 s.", "Together these used 1.8 vCPU-hours."]}}